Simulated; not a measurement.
{"formula": "AgInS2", "space_group": "I-42d", "property": "point defect", "of": {"defect": "In vacancy"}, "method": {"name": "r²SCAN supercell at one k-point, searched from several starting structures in PBEsol, corrected for its size, and set against HSE06's band edges, with the energies of the states that are stable or nearly so from a larger supercell of 96 atoms", "program": "VASP 6.6.1, with our DFT code for the band edges and the permittivity, and pydefect 0.10.1 for the correction", "known_error": "This sort of defect wasn't checked systematically, but donors' levels deeper than 0.1 eV were 0.4 eV from measured ones on average, and anion vacancies' 0.6 eV; formation energies were 0.5 eV off for Schottky and Frenkel pairs, nearly all in halides, and a like calculation of neutral oxygen vacancies was 0.8 eV off; those tests had no larger supercell."}, "notes": ["Charges from +3 to −3 were calculated, in a supercell of 48 atoms whose images lie 10.9 Å apart. There, at one mean-value k-point, away from Γ, VASP relaxed 40 defect structures with PBEsol, and then, with r²SCAN, the best at each charge that the defect held. A relaxation stops, often at its first step in the second functional, once it is predicted to gain under 4 meV more in the first or 8 meV in the second, and that gain is counted. One that runs out of steps may have up to 50 meV left. The size correction (after Kumagai and Oba) uses a static permittivity of 9.5 to 10.1 by axis.", "The remaining notes are on the crystal's structure and ground state.", "r²SCAN puts Cu's and Ag's filled d levels too high, so such a compound's gap is typically 0.6 to 1.1 eV too narrow, and can close."], "caution": "Some of these results are doubtful; see the notes after them.", "structure": {"cell": {"a": 5.897, "c": 11.328}, "sites": [["Ag", "4a", 0, 0, 0], ["In", "4b", 0, 0, 0.5], ["S", "8d", 0.2618, 0.25, 0.125]], "relaxed_in": "r²SCAN", "starting_structure": "a measured one from the Crystallography Open Database"}, "values": {"host_band_gap_eV": 1.47, "stable_charges": [2, 1, 0, -1, -2, -3], "further_charges_may_be_stable": true, "transition_levels": [{"charges": "+2/+1", "above_valence_band_eV": 0.22, "below_conduction_band_eV": 1.25}, {"charges": "+1/0", "above_valence_band_eV": 0.43, "below_conduction_band_eV": 1.04}, {"charges": "0/-1", "above_valence_band_eV": 0.75, "below_conduction_band_eV": 0.72}, {"charges": "-1/-2", "above_valence_band_eV": 1.24, "below_conduction_band_eV": 0.23}, {"charges": "-2/-3", "above_valence_band_eV": 1.38, "below_conduction_band_eV": 0.09}], "formation_energy_with_fermi_level_at_valence_band_top_eV": {"+3": 1.97, "+2": 1.81, "+1": 2.03, "0": 2.46, "-1": 3.21, "-2": 4.44, "-3": 5.82}, "formation_energy_with_fermi_level_in_mid_gap_eV": 2.46, "growth_for_these_energies": {"favours_the_defect": "most", "chemical_potentials_from_elements_at_0_K_eV": {"In": -2.06}, "in_equilibrium_with": ["solid AgS₂ (structure by analogy)"]}, "opposite_growth": {"chemical_potentials_from_elements_at_0_K_eV": {"In": -0.93}, "in_equilibrium_with": ["elemental Ag", "solid AgIn₅S₈ from the Materials Project"], "adds_to_formation_energy_eV": 1.13}, "unpaired_electrons": {"+2": 1, "+1": 0, "0": 1, "-1": 0, "-2": 1, "-3": 0}, "capture_of_a_carrier": {"charge_before": -1, "captures": "hole", "zero_phonon_line_eV": 0.75, "relaxation_energy_eV": 0.14, "mean_phonon_energy_meV": null, "huang_rhys_factor": null, "classical_barrier_to_nonradiative_capture_eV": null, "emission_peak_if_radiative_eV": 0.6, "emission_width_at_300_K_eV": 0.2}}, "ground_state": {"method": "r²SCAN", "program": "our DFT code", "energy_above_hull_meV_per_atom": 0, "magnetic_order": "none"}, "notes_on_the_results": {"notes": ["Aligned by the mean electrostatic potential, HSE06's valence-band top lies 0.47 eV below r²SCAN's, and its conduction-band bottom 0.18 eV above r²SCAN's, whose gap is 0.81 eV with the supercell's settings. Unless it is said below, a deep level stays put while those edges move, so its depth changes by that edge's shift.", "With r²SCAN, VASP also relaxed the states that are stable or nearly so in a larger supercell, of 96 atoms whose images lie 13.7 Å apart, and corrected them likewise. That changed their energies by −0.01 eV at +3, −0.01 eV at +2, +0.06 eV at +1, +0.07 eV at 0, 0.00 eV at −1, −0.01 eV at −2, +0.07 eV at −2 with the hole trapped and −0.09 eV at −3. The results include those changes, while the structures, the relaxation that follows a capture and any other state's energy are the first cell's. Counting from the valence-band top, the first cell alone gave (+2/+1) at 0.14 eV; (+1/0) at 0.42 eV; (0/−1) at 0.82 eV; (−1/−2) at 1.24 eV; (−2/−3) at 1.45 eV.", "At a charge of −3, its 4 nearest S (at first 2.48 Å away) move about 0.2 Å inwards. At a charge of −2, with one unpaired electron and 32% of the atoms' spin on two S, its 4 nearest S (at first 2.48 Å away) move about 0.2 Å inwards. At a charge of −1, one S atom nearby moves 1.0 Å towards the site, and then has 1 S at 2.07 Å, while one other S atom moves 1.0 Å towards the site. At a charge of 0, with one unpaired electron and 52% of the atoms' spin on two S and one Ag, one S atom nearby moves 1.0 Å towards the site, and then has 1 S at 2.07 Å, while one other S atom moves 1.0 Å towards the site. At a charge of +1, one S atom nearby moves 2.2 Å, into the empty site, and then has 2 S at 2.07 to 2.13 Å.", "At a charge of +3 it or the atoms near it can rearrange, but the best such structure that was found misses being stable by 0.15 eV where it comes nearest: one S atom nearby moves 2.6 Å, into the empty site, and then has 2 S at 1.99 to 2.10 Å, while one other S atom moves 2.1 Å, and 4 atoms have between them formed 3 S–S bonds of 1.99 to 2.14 Å.", "At a charge of −1 the defect can capture a hole from the valence-band top, which frees 0.75 eV. The atoms then move, by 2.1 amu^½ Å in mass-weighted distance, and give 0.14 eV to phonons, so the emission peaks at 0.60 eV. Of that relaxation, 0.08 eV is the correction for the cell's size, mostly for the ions' polarisation beyond it. The motion and its forces are only those within the cell. They relax too little within the cell for the phonons' energy to be told from noise, but by a classical estimate the band is 0.20 eV wide at half its height at 300 K. As it came, that energy is 30 meV, for a Huang–Rhys factor of 4.8, which is only for information. The two states' parabolas cross 0.64 eV up, which is the classical barrier to capture without light. Any error in HSE06's gap passes into these energies. With so little relaxation the barrier can't be told from noise either. In our tests in GaN, this method's emission peaks were 0.15 to 0.9 eV too low.", "At a charge of +2, +1, 0 and −1 at least one starting structure didn't settle, or rearranged the whole cell, and is left out. At a charge of −1 or above, the vacancy's holes can bond the anions around it in many ways. So further starting structures brought those anions together, or moved one towards the empty site. The most promising new structures, if any, were also relaxed in r²SCAN, and count where it finds them clearly lower. A still lower one isn't ruled out. That near the valence-band top, and at so high a charge, (+2/+1) may not lie in the gap at all, given the error of the correction for the cell's size. That near the conduction-band bottom, and at so high a charge, (−1/−2) and (−2/−3) may not lie in the gap at all, given the error of the correction for the cell's size.", "With the Fermi level at the conduction-band bottom, Ag on In's site and a distant vacancy of Ag together cost 1.3 eV less, so there this vacancy may turn into such a pair.", "The size correction reaches 2.5 eV in the first supercell, so the energy at a charge of −3 is less sure. The level (+2/+1) lies inside r²SCAN's own valence band, and would leave the gap if it moved with that edge to HSE06's. The level (+1/0) lies inside r²SCAN's own valence band, and would leave the gap if it moved with that edge to HSE06's. The level (−2/−3) lies inside r²SCAN's own conduction band, and would leave the gap if it moved with that edge to HSE06's. The depth of the level (−2/−3) is nearly all the valence-band top's move to HSE06's and the size correction, so it may in truth be shallow. The charges +1 and −2 are stable by 0.11 eV at most, which is within this method's error, so they may not all be stable. Its structure at a charge of +2 isn't described here, and may differ by bonds that are broken or made. Only the nearest neighbours are listed, so longer bonds may be left out."]}, "run_times": {"this_property": ["Our DFT code, r²SCAN single point (8 atoms, 75 k-points): 8 s on 4 vCPUs (Intel Xeon).", "Our DFT code, HSE06 single point with band energies (8 atoms, 75 k-points, bands at 2 k-points): 42 s on 16 vCPUs (AMD EPYC).", "Our DFT code, r²SCAN single point with band energies (8 atoms, 5×5×5 k-mesh, bands at 4 k-points): 10 s on 4 vCPUs (AMD EPYC).", "Our DFT code, r²SCAN DFPT Γ-point phonons, permittivity and Born charges with their ground state (8 atoms, 147 k-points, further k-points of its own for the field's response): 46 s on 16 vCPUs (Intel Xeon).", "pydefect, finite-size charge corrections, 58 runs: 1 to 3 s each on 4 vCPUs, summing to 2.0 min.", "Its runs, timed or not, include those on the perfect crystal, and any on an element, but not those behind its hull of competing phases."]}}